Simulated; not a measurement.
{"formula": "MnIr3", "space_group": "Cmmm", "property": "electric field gradients and quadrupole couplings", "method": {"name": "r²SCAN", "program": "dft", "known_error": "These runs use the DFT code's usual PAW data, as the ground state did."}, "notes": ["The gradients are for atoms at rest. Vzz is the tensor's principal value of largest size. A coupling is the size of eQVzz/h, for the isotope's tabulated quadrupole moment Q (Stone, IAEA, INDC(NDS)-0833, 2021). A site's number counts its element's sites in the structure's order.", "Spin–orbit coupling is left out, which can move the gradients at and beside Ir. In our tests it moved some heavy elements' by next to nothing, and Bi's in Bi₂Se₃ by over half.", "The remaining notes are on the crystal's structure and ground state.", "A non-collinear magnetic order, of which none was calculated, may be lower.", "r²SCAN can give a metal moments that are too large, or that the real one lacks, and can choose the wrong order."], "caution": "Some of these results are doubtful; see the notes after them.", "structure": {"cell": {"a": 5.42, "b": 7.609, "c": 2.719}, "sites": [["Mn", "2a", 0, 0, 0], ["Ir", "2b", 0.5, 0, 0], ["Ir", "4f", 0.25, 0.25, 0.5]], "relaxed_in": "r²SCAN", "starting_structure": "a calculated one from the Alexandria database"}, "values": {"sites": {"Mn": {"Vzz_1e21_V_per_m2": 1.75, "asymmetry": 0.04, "isotope": "55Mn", "quadrupole_coupling_size_MHz": 13.9, "highest_NQR_line_MHz": 4.18}, "Ir1": {"Vzz_1e21_V_per_m2": 4.96, "asymmetry": 0.83, "Vzz_axis": "along c (towards a neighbouring Ir)", "isotope": "191Ir", "quadrupole_coupling_size_MHz": 97.9, "highest_NQR_line_MHz": 54.3}, "Ir2": {"Vzz_1e21_V_per_m2": 5.06, "asymmetry": 0.71, "isotope": "191Ir", "quadrupole_coupling_size_MHz": 99.8, "highest_NQR_line_MHz": 53.9}}}, "ground_state": {"method": "r²SCAN", "program": "dft", "energy_above_hull_meV_per_atom": 10, "magnetic_order": "antiferromagnetic"}, "notes_on_the_results": {"notes": ["At Ir1, a coarser mesh of k-points changes the gradient by 8%.", "At Ir2, a coarser mesh of k-points changes the gradient by 6%.", "By Löwdin's projections in the DFT code, Ir1's d orbitals hold 7.90 electrons, and dxy + dx²−y² − (dxz + dyz)/2 − dz² is +0.13, with z along the axis of Vzz; Ir2's d orbitals hold 7.99 electrons, and dxy + dx²−y² − (dxz + dyz)/2 − dz² is −0.17, with z along the axis of Vzz. These counts move charge from anions to cations, so they compare only between sites with like neighbours, and to about 0.03 electron. A positive imbalance makes Vzz more positive, but uneven p orbitals, which aren't counted, often outweigh it.", "The gradient at Ir1 and Ir2 is less sure than the known error says.", "At Mn, a coarser mesh of k-points may change the gradient by up to a quarter, or by 0.04 × 10²¹ V/m² where it is small.", "The gradients are those of the magnetic state, whose order, uneven filling of the orbitals or slight distortion can give a site a gradient or an asymmetry that the structure's symmetry forbids. Where it makes a site's atoms differ, the largest is given. Vzz runs from −3.30 to +5.06 at Ir2. An NQR line leaves out the hyperfine field of that order, which would split it.", "Where the asymmetry is near 1, Vzz's sign and axis say little.", "The remaining notes are on the crystal's structure and ground state.", "In its magnetic order, a distortion shifts atoms by up to 0.02 Å, which is averaged out in the structure that is given."]}, "run_times": {"this_property": ["r²SCAN single point with electric field gradients (16 atoms, 864 k-points, spin-polarised): 5.2 min on 16 vCPUs (Intel Xeon).", "r²SCAN single point with electric field gradients on a coarser k-mesh as a check (16 atoms, 540 k-points, spin-polarised): 2.1 min on 16 vCPUs (Intel Xeon).", "r²SCAN single point (16 atoms, 1,152 k-points, spin-polarised): 1.7 min on 16 vCPUs (AMD EPYC).", "Together these used 2.4 vCPU-hours."]}}